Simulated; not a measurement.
{"formula": "VMnIrZn", "space_group": "F-43m", "property": "Bader charges", "method": {"name": "r²SCAN, with Bader's analysis of the density", "program": "our DFT code", "known_error": "In our tests on over 100 crystals, our DFT code's and VASP's mean charges of an element differed by 0.01 e in the median, and by about 0.3 e at most, in perchlorates, where our DFT code's match a calculation with all the electrons."}, "notes": ["A Bader charge is not an oxidation state: in a salt it's usually smaller, and in an alloy it also counts how the atoms share the space.", "Our own script averages the atoms' charges, and gives any maximum of the density on a bond between two like atoms of a non-metal or metalloid to those atoms.", "Electrons between the atoms, as in an electride, count as an atom's unless the density has a maximum there.", "The values leave out spin–orbit coupling.", "The remaining notes are on the crystal's structure and ground state.", "r²SCAN can give a metal moments that are too large, or that the real one lacks, and can choose the wrong order."], "caution": "The crystal's structure or ground state is in some doubt; see the notes after the results.", "values": {"mean_charges_e": {"V": 1.05, "Mn": 0.41, "Ir": -1.62, "Zn": 0.17}, "mean_basin_volumes_Å3": {"V": 10.1, "Mn": 11.8, "Ir": 21.2, "Zn": 11.5}}, "structure": {"cell": {"a": 6.021}, "sites": [["V", "4a", 0, 0, 0], ["Mn", "4c", 0.25, 0.25, 0.25], ["Ir", "4d", 0.75, 0.75, 0.75], ["Zn", "4b", 0.5, 0.5, 0.5]], "relaxed_in": "r²SCAN", "starting_structure": "a calculated one from the Open Quantum Materials Database"}, "ground_state": {"method": "r²SCAN", "program": "our DFT code", "energy_above_hull_meV_per_atom": 75, "magnetic_order": "ferrimagnetic", "kind_of_order_is_decided_in_this_method": false}, "notes_on_the_results": {"notes": ["The remaining notes are on the crystal's structure and ground state.", "The magnetic order is undecided, since the lowest states are too close to rank with confidence."]}, "run_times": {"this_property": ["Our DFT code, r²SCAN single point with Bader charges (4 atoms, 16×16×16 k-mesh, spin-polarised): 68 s on 4 vCPUs (Intel Xeon)."]}}